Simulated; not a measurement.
{"formula": "Mg2HgZnSe4", "space_group": "I-42m", "property": "self-trapping of a carrier as a small polaron", "of": {"carrier": "hole"}, "method": {"name": "r²SCAN+rVV10 supercell at one k-point, searched from several distortions in PBEsol, with the carrier's self-interaction avoided by taking its energy from an orbital of the distorted, neutral cell and its forces from a run with a twentieth of it, and corrected for the cell's size", "program": "VASP 6.6.1, with our DFT code for the permittivities, and pydefect 0.10.1 for the correction", "known_error": "In 34 cases in oxides and halides, of which only three were free holes, it agreed with measurement on whether a carrier traps itself."}, "notes": ["A starting distortion around a single atom was calculated for Se, and for no other element.", "The values leave out spin–orbit coupling.", "The remaining notes are on the crystal's structure and ground state.", "The gap in r²SCAN+rVV10 is typically 20 to 30% too narrow, by our tests.", "With spin–orbit coupling a gap in r²SCAN+rVV10 is usually too narrow, so it needn't be nearer the real one than the gap without."], "structure": {"cell": {"a": 5.936, "c": 11.681}, "sites": [["Mg", "4d", 0, 0.5, 0.25], ["Hg", "2a", 0, 0, 0], ["Zn", "2b", 0, 0, 0.5], ["Se", "8i", 0.2338, 0.2338, 0.3747]], "relaxed_in": "r²SCAN+rVV10", "starting_structure": "a calculated one from the Alexandria database"}, "values": {"trapping_energy_eV": 0.0}, "ground_state": {"method": "r²SCAN+rVV10", "program": "our DFT code", "energy_above_hull_meV_per_atom": 29, "magnetic_order": "none"}, "notes_on_the_results": {"notes": ["The supercell has 48 atoms, and its images lie 11.1 Å apart. In that cell, at one mean-value k-point, away from Γ, VASP relaxed three starting distortions with PBEsol, and then with r²SCAN+rVV10 the two lowest that stayed localised and the likeliest that didn't. In r²SCAN+rVV10, at that k-point, the undistorted cell's highest filled orbital is 81% on Se, 10% on Hg and 7% on Zn, counting only what lies within spheres about the atoms. The hole's level is the energy of the highest filled orbital of the distorted, neutral cell.", "A localised hole is only metastable, and costs 0.14 eV more than a free one at the valence-band top. So the trapping energy is given as 0. Its level lies 0.60 eV above that edge, and the distortion costs 0.74 eV.", "60% of its orbital is on one Se, with 11% on another Se nearby. The first Se's bond to Zn, of 2.45 Å, lengthens by 0.01 Å, its 2 bonds to Mg, of 2.55 Å, lengthen by 0.05 Å, and its bond to Hg, of 2.67 Å, lengthens by 0.82 Å. The Se moves 0.34 Å relative to those neighbours.", "These energies already include pydefect's correction for the cell's small size, mostly for the ions' polarisation beyond it. It lowers the hole's energy by 0.15 eV and deepens its level by 0.28 eV, but those parts depend on the supercell, and only the totals belong to the crystal. The correction uses a high-frequency permittivity of 5.6 to 6.1 by axis, and a static permittivity of 9.8 to 10.1 by axis."]}, "run_times": {"this_property": ["Our DFT code, r²SCAN single point, 2 runs (8 atoms): 8 s (75 k-points) and 9 s (200 k-points) on 4 vCPUs (Intel Xeon 6975P-C).", "Our DFT code, r²SCAN single point with band energies, 2 runs (8 atoms, 75 k-points): 9 s (bands at 3 k-points) and 15 s (bands at 49 k-points) on 4 vCPUs (Intel Xeon 6975P-C).", "Our DFT code, r²SCAN DFPT Γ-point phonons, permittivity and Born charges with their ground state (8 atoms, 75 k-points, 7×7×7 k-mesh for the density and further k-points of its own for the field's response): 88 s on 4 vCPUs (AMD EPYC 9R45).", "pydefect, finite-size charge corrections, 5 runs: 3 s each on 4 vCPUs (AMD EPYC), summing to 15 s."]}}